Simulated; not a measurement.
{"series": "Ions by the loss of X from Ru(O)X4, in the gas", "what_changes": "the ligand X", "about": "These values are gathered from the members' own records, and the series may have further members that aren't given here. A pair of members is compared in the methods that have both. The methods disagree on it if two put it in opposite orders, each by more than any stated margin, and it's otherwise too close to tell if one is within that margin. Signs are counted likewise. A percentage is null where the mean size is within the margin. Agreement between methods doesn't show that they're right.", "quantities": [{"quantity": "the threshold at 0 K of dissociative attachment, with the electron on what is lost, in eV", "methods_and_checks": ["A threshold is the least energy that an electron has to bring for the parts at rest, with no barrier or resonance calculated, and a negative one means that the step gives out energy. Single points in PySCF, in a triple-zeta basis with diffuse functions (quadruple zeta for CCSD(T)), on ωB97X-D3(BJ) structures, with a shared spin–orbit shift and, unless the value is vertical, zero-point energy. A member may never have been made. Each ion has the lowest form that any start reached. Other isomers weren't searched for, and may lie lower. Thresholds of attachment aren't checked against measurements."], "members": [{"member": "e⁻ + RuOF4 → RuOF3 + F⁻ (X = F)", "ωB97M-V": -0.57, "PBE0-D3(BJ)": -0.4, "r²SCAN-D4": 0.02, "B2GP-PLYP-D3(BJ)": -0.23, "CCSD(T)": -0.35}, {"member": "e⁻ + RuOCl4 → RuOCl3 + Cl⁻ (X = Cl)", "ωB97M-V": -2.2, "PBE0-D3(BJ)": -2.01, "r²SCAN-D4": -1.83, "B2GP-PLYP-D3(BJ)": -1.63, "CCSD(T)": -1.89}, {"member": "e⁻ + RuOBr4 → RuOBr3 + Br⁻ (X = Br)", "ωB97M-V": -2.32, "PBE0-D3(BJ)": -2.14, "r²SCAN-D4": -2.03, "B2GP-PLYP-D3(BJ)": -1.68, "CCSD(T)": -2.04}], "agreement": {"margin": 0.05, "all methods": {"on_each_member's_sign": {"agree": 2, "disagree": 0, "too_close_to_tell": 1}, "on_each_pair's_order": {"agree": 2, "disagree": 0, "too_close_to_tell": 1}}, "PBE0-D3(BJ) against ωB97M-V": {"on_each_member's_sign": {"agree": 3, "disagree": 0}, "on_each_pair's_order": {"agree": 3, "disagree": 0}, "mean_difference": 0.18, "mean_absolute_difference_as_percent_of_the_mean_size": 10.6, "mean_absolute_difference_in_changes_between_members_as_percent_of_their_mean_size": 1.1}, "r²SCAN-D4 against ωB97M-V": {"on_each_member's_sign": {"agree": 2, "disagree": 0, "too_close_to_tell": 1}, "on_each_pair's_order": {"agree": 3, "disagree": 0}, "mean_difference": 0.417, "mean_absolute_difference_as_percent_of_the_mean_size": 24.6, "mean_absolute_difference_in_changes_between_members_as_percent_of_their_mean_size": 17.1}, "B2GP-PLYP-D3(BJ) against ωB97M-V": {"on_each_member's_sign": {"agree": 3, "disagree": 0}, "on_each_pair's_order": {"agree": 2, "disagree": 0, "too_close_to_tell": 1}, "mean_difference": 0.517, "mean_absolute_difference_as_percent_of_the_mean_size": 30.5, "mean_absolute_difference_in_changes_between_members_as_percent_of_their_mean_size": 17.1}, "CCSD(T) against ωB97M-V": {"on_each_member's_sign": {"agree": 3, "disagree": 0}, "on_each_pair's_order": {"agree": 3, "disagree": 0}, "mean_difference": 0.27, "mean_absolute_difference_as_percent_of_the_mean_size": 15.9, "mean_absolute_difference_in_changes_between_members_as_percent_of_their_mean_size": 5.1}}}, {"quantity": "the threshold at 0 K of dissociative ionisation, in eV", "methods_and_checks": ["A threshold is the least energy that an electron has to bring for the parts at rest, with no barrier or resonance calculated, and a negative one means that the step gives out energy. Single points in PySCF, in a triple-zeta basis with diffuse functions (quadruple zeta for CCSD(T)), on ωB97X-D3(BJ) structures, with a shared spin–orbit shift and, unless the value is vertical, zero-point energy. A member may never have been made. Each ion has the lowest form that any start reached. Other isomers weren't searched for, and may lie lower. The check that follows covers only the members that are marked as within it. On 16 measured thresholds of dissociative ionisation (of halomethanes, three hydrides and three carbonyls), ωB97M-V is off by a mean of 0.25 eV (2.1%), which passes the limit of 3% that was set beforehand, as do its trends."], "members": [{"member": "e⁻ + RuOF4 → RuOF3⁺ + F + 2 e⁻ (X = F)", "ωB97M-V": 13.91, "PBE0-D3(BJ)": 13.68, "r²SCAN-D4": 13.76, "B2GP-PLYP-D3(BJ)": 13.91, "CCSD(T)": 13.93}, {"member": "e⁻ + RuOCl4 → RuOCl3⁺ + Cl + 2 e⁻ (X = Cl)", "ωB97M-V": 11.4, "PBE0-D3(BJ)": 11.18, "r²SCAN-D4": 11.08, "B2GP-PLYP-D3(BJ)": 11.44, "CCSD(T)": 11.4}, {"member": "e⁻ + RuOBr4 → RuOBr3⁺ + Br + 2 e⁻ (X = Br)", "ωB97M-V": 10.45, "PBE0-D3(BJ)": 10.29, "r²SCAN-D4": 10.15, "B2GP-PLYP-D3(BJ)": 10.57, "CCSD(T)": 10.48}], "agreement": {"margin": 0.05, "all methods": {"on_each_member's_sign": {"agree": 3, "disagree": 0}, "on_each_pair's_order": {"agree": 3, "disagree": 0}}, "PBE0-D3(BJ) against ωB97M-V": {"on_each_member's_sign": {"agree": 3, "disagree": 0}, "on_each_pair's_order": {"agree": 3, "disagree": 0}, "mean_difference": -0.203, "mean_absolute_difference_as_percent_of_the_mean_size": 1.7, "mean_absolute_difference_in_changes_between_members_as_percent_of_their_mean_size": 2.0}, "r²SCAN-D4 against ωB97M-V": {"on_each_member's_sign": {"agree": 3, "disagree": 0}, "on_each_pair's_order": {"agree": 3, "disagree": 0}, "mean_difference": -0.257, "mean_absolute_difference_as_percent_of_the_mean_size": 2.2, "mean_absolute_difference_in_changes_between_members_as_percent_of_their_mean_size": 4.9}, "B2GP-PLYP-D3(BJ) against ωB97M-V": {"on_each_member's_sign": {"agree": 3, "disagree": 0}, "on_each_pair's_order": {"agree": 3, "disagree": 0}, "mean_difference": 0.0533, "mean_absolute_difference_as_percent_of_the_mean_size": 0.4, "mean_absolute_difference_in_changes_between_members_as_percent_of_their_mean_size": 3.5}, "CCSD(T) against ωB97M-V": {"on_each_member's_sign": {"agree": 3, "disagree": 0}, "on_each_pair's_order": {"agree": 3, "disagree": 0}, "mean_difference": 0.0167, "mean_absolute_difference_as_percent_of_the_mean_size": 0.1, "mean_absolute_difference_in_changes_between_members_as_percent_of_their_mean_size": 0.9}}}, {"quantity": "the threshold at 0 K of dissociative attachment, with the electron on what remains, in eV", "methods_and_checks": ["A threshold is the least energy that an electron has to bring for the parts at rest, with no barrier or resonance calculated, and a negative one means that the step gives out energy. Single points in PySCF, in a triple-zeta basis with diffuse functions (quadruple zeta for CCSD(T)), on ωB97X-D3(BJ) structures, with a shared spin–orbit shift and, unless the value is vertical, zero-point energy. A member may never have been made. Each ion has the lowest form that any start reached. Other isomers weren't searched for, and may lie lower. Thresholds of attachment aren't checked against measurements."], "members": [{"member": "e⁻ + RuOF4 → RuOF3⁻ + F (X = F)", "note": "The methods disagree on the spin of RuOF3⁻: the triplet is lower in r²SCAN-D4, by up to 0.15 eV. The relaxed RuOF3⁻ is taken as the singlet in every method. The methods disagree on the spin of RuOF3⁻: the quintet is lower in r²SCAN-D4, by up to 0.05 eV. The relaxed RuOF3⁻ is taken as the singlet in every method. Its own record has more doubts.", "ωB97M-V": -0.93, "PBE0-D3(BJ)": -0.54, "r²SCAN-D4": 0.3, "B2GP-PLYP-D3(BJ)": -0.27, "CCSD(T)": -0.58}, {"member": "e⁻ + RuOCl4 → RuOCl3⁻ + Cl (X = Cl)", "note": "ωB97M-V is 0.42 eV from CCSD(T) for this value, so the main value is unsure. CCSD(T) is unsure, since its triples move it by 0.71 eV for this value.", "ωB97M-V": -2.69, "PBE0-D3(BJ)": -2.22, "r²SCAN-D4": -1.7, "B2GP-PLYP-D3(BJ)": -1.82, "CCSD(T)": -2.27}, {"member": "e⁻ + RuOBr4 → RuOBr3⁻ + Br (X = Br)", "note": "ωB97M-V is 0.50 eV from CCSD(T) for this value, so the main value is unsure. CCSD(T) is unsure, since its triples move it by 0.69 eV for this value.", "ωB97M-V": -3.16, "PBE0-D3(BJ)": -2.59, "r²SCAN-D4": -2.12, "B2GP-PLYP-D3(BJ)": -2.08, "CCSD(T)": -2.66}], "agreement": {"margin": 0.05, "all methods": {"on_each_member's_sign": {"agree": 2, "disagree": 1}, "on_each_pair's_order": {"agree": 3, "disagree": 0}}, "PBE0-D3(BJ) against ωB97M-V": {"on_each_member's_sign": {"agree": 3, "disagree": 0}, "on_each_pair's_order": {"agree": 3, "disagree": 0}, "mean_difference": 0.477, "mean_absolute_difference_as_percent_of_the_mean_size": 21.1, "mean_absolute_difference_in_changes_between_members_as_percent_of_their_mean_size": 8.1}, "r²SCAN-D4 against ωB97M-V": {"on_each_member's_sign": {"agree": 2, "disagree": 1}, "on_each_pair's_order": {"agree": 3, "disagree": 0}, "mean_difference": 1.09, "mean_absolute_difference_as_percent_of_the_mean_size": 48.1, "mean_absolute_difference_in_changes_between_members_as_percent_of_their_mean_size": 10.8}, "B2GP-PLYP-D3(BJ) against ωB97M-V": {"on_each_member's_sign": {"agree": 3, "disagree": 0}, "on_each_pair's_order": {"agree": 3, "disagree": 0}, "mean_difference": 0.87, "mean_absolute_difference_as_percent_of_the_mean_size": 38.5, "mean_absolute_difference_in_changes_between_members_as_percent_of_their_mean_size": 18.8}, "CCSD(T) against ωB97M-V": {"on_each_member's_sign": {"agree": 3, "disagree": 0}, "on_each_pair's_order": {"agree": 3, "disagree": 0}, "mean_difference": 0.423, "mean_absolute_difference_as_percent_of_the_mean_size": 18.7, "mean_absolute_difference_in_changes_between_members_as_percent_of_their_mean_size": 6.7}}}]}